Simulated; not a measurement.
{"material": "A free film of polar orthorhombic (Pca2₁) Hf0.5Zr0.5O2 with (111) faces, 5 layers of cations thick, at its crystal's own lattice, with 2 × (O replaced by NH) on each face of the cell", "series": ["A free film of polar orthorhombic (Pca2₁) Hf0.5Zr0.5O2 with (111) faces, 5 layers of cations thick, at its crystal's own lattice, with both faces ended alike. What changes is the ending.", "A free film of a compound in the phase polar orthorhombic (Pca2₁) with (111) faces, 5 layers of cations thick, at its crystal's own lattice, with 2 × (O replaced by NH) on each face of the cell. What changes is the compound.", "A free film of Hf0.5Zr0.5O2 with faces that come from the fluorite cube's {111}, 5 layers of cations thick, at its crystal's own lattice, with 2 × (O replaced by NH) on each face of the cell. What changes is the phase and its face.", "A free film of polar orthorhombic (Pca2₁) Hf0.5Zr0.5O2 with (111) faces, 5 layers of cations thick, at its crystal's own lattice, with n × (O replaced by NH) on each face of the cell. What changes is the number n."], "method": "Plane-wave PAW DFT in VASP 6.6.1, with static nuclei and a 600 eV cutoff, on a neutral periodic film of Zr10Hf10O36N4H4 with 14 Å of vacuum and a dipole correction. It was cut from the crystal's r²SCAN+rVV10 structure (indexed on a cell of 5.248, 5.039 and 5.061 Å at 90.0°, 90.2° and 90.0°), with a face of 7.142 × 7.275 Å at 60.9°. Hf and Zr fill alternate planes, which cross the film. Energies are on a 1×2 k-mesh that is shifted off Γ. Levels are on a 2×2 one with Γ, which can miss a band's edge, and so are HSE06's energies, as differences from r²SCAN+rVV10's. One-shot HSE06 is HSE06's energy and levels on r²SCAN+rVV10's orbitals, without self-consistency. There is no vibrational energy, substrate or electrode. The learned potential PET-MAD, with an electrostatic term of ours, relaxed 1038 arrangements of a face on 1 cut of the crystal, with the inside held, and then 47 whole films. It also relaxed 1 start made from the forms that like films take at another thickness or strain, in a smaller cell or in a like compound, or from its own with Hf and Zr exchanged. This film comes from such a start. With steps from PET-MAD, r²SCAN+rVV10 relaxed 7 structures, and this is the lowest that keeps the phase. The others ended +0.03, +0.19, +0.22, +0.25, +0.32 and +0.40 eV from it. No larger cell was searched, and no other phase unless this film or a like one fell into it. Every atom was free, with no symmetry. The other functionals' values are single points on that structure and on its crystal's. By our own marks, a film keeps its phase if at most a twentieth of its middle layers' bonds break, as few are new, and as vectors they lie within 0.35 Å of the crystal's on average. A bond that moves by over 1.2 Å counts as broken.", "known_errors": ["We have no measured energy for this sort of ending.", "The crystals' ionisation energies in HSE06, one-shot or self-consistent, against 9 from photoemission on oxides and GaN: 7% off on average (our mark is 10%), and 3 are too large in size; the changes between them are 71% off (mark 50%), and 24 of 27 go the right way. This missed our marks.", "A search with twice the effort, from another seed, found a lower form, by over 0.02 J/m², in 3 of 34 films with an ending or moved ions that keep their phase. The largest gain was 0.09 J/m², or 8% of their mean surface energy.", "The records give the forms so found, but a film with no such start may have missed as much.", "With hydrogen on the faces, the levels depend on which of several nearly tied arrangements is lowest. In 33 of our first 94 watered films with several forms, those within 0.1 eV of each other differed by over 0.5 eV in the vacuum's step, and by up to 1.9 eV, or 30% of an ionisation energy.", "In PBEsol, Quantum ESPRESSO's energies for each area differ from VASP's by 1.1% on average, in 82 of our bare films.", "On average over the 306 of our bare Hf0.5Zr0.5O2 films that had both, one-shot HSE06 differs from self-consistent HSE06 by 0.2% in the energy for each area, +0.05 eV (+0.6%) in the ionisation energy and +0.13 eV (+2.4%) in the gap."], "doubts": ["Some of these results are doubtful; see the notes after them."], "thickness_at_the_crystal's_density_nm": 1.47, "r²SCAN+rVV10_phase": "Of the 53 bonds that its middle has as cut, it has broken 0, and it has made 0 new. As vectors they lie 0.10 Å from the crystal's. The coordination there is 6.7. So it keeps its phase.", "energies": {"about": "The film's energy over that of its crystal and the gases, for the area of its two faces, so it's their mean. The cell takes up 4 NH3 and gives off 4 H2O, as free molecules at 0 K.", "excess_energy_J_per_m2": {"r²SCAN+rVV10": 2.343, "r²SCAN": 2.117, "PBEsol": 1.97, "LDA": 2.216, "one-shot HSE06": 1.938, "spread_as_percent_of_the_main_value": 17}, "the_compound's_usual_phase": "monoclinic (P2₁/c)", "the_film's_energy_over_that_phase's_crystal_and_the_gases_meV_per_cation": {"r²SCAN+rVV10": 702.5, "r²SCAN": 654.4, "PBEsol": 613.4, "LDA": 671.1, "one-shot HSE06": 615.3}, "its_own_crystal's_part_of_that_meV_per_cation": {"r²SCAN+rVV10": 38.7, "r²SCAN": 54.6, "PBEsol": 55.2, "LDA": 43.3, "one-shot HSE06": 66.1}, "coverage": "4.41 × (O replaced by NH) per nm²", "energy_of_the_change_from_the_bare_film_eV": {"for": "each (O replaced by NH)", "r²SCAN+rVV10": 0.964, "r²SCAN": 0.997, "PBEsol": 0.878, "LDA": 0.887, "one-shot HSE06": 0.911, "methods_agree_on_the_sign": "yes"}}, "r²SCAN+rVV10_stress": {"about": "The film's stress beyond its crystal's, as the mean of its two faces. It's positive where a face would shrink, and x is along the cell's first axis.", "excess_stress_N_per_m": {"xx": 2.55, "yy": 3.33, "xy": 0.24}}, "r²SCAN+rVV10_polarisation": {"the_crystal's_bound_charge_by_formal_charges": "0.87 e on each face of the cell (31 μC/cm²), positive on the bottom", "cations'_mean_shift_against_the_anions_along_x_y_and_the_normal_A": {"in_the_crystal": [0.204, -0.127, -0.16], "in_the_film's_middle": [0.204, -0.111, -0.061]}, "about_that_shift": "The film's is the crystal's, plus the mean change in each middle cation's offset from the centre of the 8 anions that are its nearest in the unstrained crystal. ", "that_shift_in_the_middle_along_the_crystal's_as_percent_of_it": 79}, "levels_eV": {"the_top's_vacuum_over_the_bottom's": {"r²SCAN+rVV10": 1.32, "r²SCAN": 1.32, "PBEsol": 1.22, "LDA": 1.24}, "about_the_edges": "Against the vacuum beside each face. The film's own edges are its last filled and first empty levels, wherever in the film they lie. The crystal's edges are those of the bulk, placed by the mean potential at the middle layers' cations, so they leave out surface states and confinement.", "the_film's_own_edges": {"r²SCAN+rVV10": {"top": {"ionisation_energy": 6.17, "electron_affinity": 2.91}, "bottom": {"ionisation_energy": 4.85, "electron_affinity": 1.59}, "gap": 3.26}, "one-shot HSE06": {"top": {"ionisation_energy": 6.87, "electron_affinity": 2.47}, "bottom": {"ionisation_energy": 5.56, "electron_affinity": 1.15}, "gap": 4.41}}, "the_crystal's_edges": {"r²SCAN+rVV10": {"top": {"ionisation_energy": 6.71, "electron_affinity": 2.16}, "bottom": {"ionisation_energy": 5.4, "electron_affinity": 0.85}, "gap": 4.55}, "one-shot HSE06": {"top": {"ionisation_energy": 7.46, "electron_affinity": 1.68}, "bottom": {"ionisation_energy": 6.15, "electron_affinity": 0.37}, "gap": 5.78}}, "change_in_the_crystal's_ionisation_energy_from_the_bare_film_as_the_faces'_mean": {"r²SCAN+rVV10": -1.25, "one-shot HSE06": -1.26, "methods_agree_on_the_sign": "yes"}, "a_triplet's_energy_over_this_state_in_r²SCAN+rVV10": "about 4.3. "}, "r²SCAN+rVV10_structure": {"about": "Coordinations are Hoppe's effective ones, with their weighted bond lengths. An anion's charge is Bader's, with its hydrogens'. A face's anions are those down to 1.2 Å under its outer layer of cations.", "space_group_within_0.05_A": "P1", "its_cut_leaves_two_like_faces": false, "the_crystal": {"coordination": 6.8, "bond_A": 2.139, "bader_charge_e": 2.67, "anions": ["4 O on 3 cations at 2.11 Å, -1.33 e", "4 O on 4 cations at 2.18 Å, -1.35 e"]}, "layers_of_cations_from_the_top": {"coordination": [5.8, 6.7, 6.7, 6.7, 5.7], "bond_A": [2.122, 2.152, 2.137, 2.13, 2.137], "bader_charge_e": [2.63, 2.64, 2.66, 2.67, 2.6]}, "spacings_between_them_A": [2.943, 2.933, 2.962, 2.956], "their_changes_from_the_crystal's_percent": [-0.2, -0.5, 0.4, 0.2], "each_face's_anions_and_any_foreign_ones_inside": {"top": ["1 NH2 on 2 cations at 2.31 Å, -0.63 e", "1 O on 2 cations at 2.00 Å, -1.27 e", "4 O on 3 cations at 2.15 Å, -1.34 e", "2 O on 4 cations at 2.18 Å, -1.33 e"], "bottom": ["2 NH on 3 cations at 2.29 Å, -1.25 e", "1 O on 2 cations at 2.02 Å, -1.29 e", "3 O on 3 cations at 2.14 Å, -1.35 e", "2 O on 4 cations at 2.19 Å, -1.35 e"], "inside": ["1 N on 4 cations at 2.13 Å, -1.67 e"]}, "cell_A": [[7.142, 0.0, 0.0], [3.541, 6.355, 0.0], [0.0, 0.0, 30.0]], "fractional_positions": {"H": "0.2119 0.1814 0.7667; 0.2937 0.3527 0.7645; 0.3166 0.3872 0.2362; 0.7506 0.9099 0.2333", "N": "0.2418 0.2721 0.7451; 0.3327 0.3614 0.5774; 0.3022 0.4026 0.2702; 0.7703 0.9013 0.2671", "O": "0.7476 0.9592 0.7270; 0.3081 0.8673 0.7207; 0.8017 0.3293 0.7181; 0.1489 0.6366 0.7023; 0.6728 0.6828 0.6780; 0.1359 0.1853 0.6659; 0.5157 0.2691 0.6656; 0.9358 0.9523 0.6379; 0.4018 0.6529 0.6284; 0.9825 0.5474 0.6242; 0.4816 0.9894 0.6214; 0.8003 0.3409 0.6004; 0.7934 0.8634 0.5672; 0.1906 0.9457 0.5638; 0.5932 0.6393 0.5375; 0.0600 0.3295 0.5266; 0.6579 0.2210 0.5235; 0.1329 0.6801 0.5194; 0.4658 0.0215 0.4983; 0.9985 0.0384 0.4771; 0.4517 0.5474 0.4681; 0.8375 0.6387 0.4638; 0.2492 0.3241 0.4383; 0.7213 0.0209 0.4282; 0.3126 0.9065 0.4245; 0.7963 0.3599 0.4214; 0.1245 0.7070 0.4005; 0.6579 0.7222 0.3793; 0.1077 0.2248 0.3683; 0.4950 0.3242 0.3645; 0.8995 0.0119 0.3399; 0.9782 0.5826 0.3290; 0.3899 0.6945 0.3285; 0.4582 0.0426 0.3256; 0.7725 0.4019 0.2901; 0.1524 0.9995 0.2678", "Hf": "0.9853 0.9956 0.7008; 0.9879 0.4693 0.6948; 0.6651 0.6754 0.6023; 0.6459 0.1668 0.6004; 0.3301 0.3557 0.5068; 0.3160 0.8463 0.5010; 0.9879 0.0388 0.4053; 0.9798 0.5252 0.4023; 0.6597 0.7212 0.3103; 0.6223 0.2159 0.3030", "Zr": "0.4805 0.0162 0.6949; 0.4754 0.5463 0.6929; 0.1500 0.2158 0.5964; 0.1367 0.6977 0.5918; 0.8067 0.8985 0.4979; 0.7947 0.3883 0.4942; 0.4639 0.5825 0.3997; 0.4530 0.0751 0.3975; 0.1275 0.2493 0.3002; 0.1088 0.7683 0.2972"}}, "notes_on_the_results": {"doubts": ["By formal charges, the crystal's polarisation and any moved ions leave over 11 μC/cm² on each face. So its energy and stress include those of the field and the changed polarisation throughout it, and aren't its faces' own."]}, "run_times": ["a crystal's r²SCAN+rVV10 relaxation in VASP, with steps from PET-MAD, 2 runs (12 atoms): 255 to 281 s each on 16 vCPUs (AMD EPYC, Intel Xeon).", "a search of the faces with the learned potential PET-MAD, 5 runs (60 to 64 atoms): 336 to 707 s each on 16 vCPUs (AMD EPYC).", "a film's r²SCAN+rVV10 relaxation in VASP, with steps from PET-MAD, 10 runs (60 to 64 atoms): 661 to 1,268 s each on 16 vCPUs (AMD EPYC, Intel Xeon).", "relaxations with the learned potential PET-MAD, 3 runs (60 to 64 atoms): 34 to 122 s each on 8 vCPUs (AMD EPYC, Intel Xeon).", "a film's single points in VASP, in r²SCAN+rVV10, r²SCAN, PBEsol and the LDA, with Bader's charges by critic2, 2 runs (60 to 64 atoms): 1,074 to 1,193 s each on 16 vCPUs (AMD EPYC, Intel Xeon).", "a film's r²SCAN+rVV10 single point in VASP, as a triplet (64 atoms): 2,415 s on 16 vCPUs (Intel Xeon).", "a film's one-shot HSE06 single point in VASP, after one in r²SCAN+rVV10, 2 runs (60 to 64 atoms): 1,183 to 1,673 s each on 16 vCPUs (Intel Xeon).", "a crystal's single points in VASP, in r²SCAN+rVV10, r²SCAN, PBEsol and the LDA, with Bader's charges by critic2 (12 atoms): 248 s on 8 vCPUs (AMD EPYC).", "a crystal's one-shot HSE06 single point in VASP, after one in r²SCAN+rVV10, 3 runs (12 atoms): 174 to 248 s each on 8 vCPUs (AMD EPYC).", "a crystal's single points in VASP, in r²SCAN+rVV10, r²SCAN, PBEsol and the LDA, with Bader's charges by critic2, 2 runs (12 atoms): 169 to 322 s each on 16 vCPUs (AMD EPYC).", "a molecule's r²SCAN+rVV10 relaxation in VASP, and its single points in the other functionals, 2 runs (3 to 4 atoms): 344 to 457 s each on 16 vCPUs (AMD EPYC, Intel Xeon)."]}